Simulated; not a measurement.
{"formula": "InSbO4", "space_group": "P2_1/c", "property": "point defect", "of": {"defect": "Pm on In's site"}, "method": {"name": "HSE06 supercell at one k-point, with the atoms held where r²SCAN left them after a search in PBEsol, and corrected for its size, with the 4f electrons of Pm held in the core, as many as Pm³⁺ has", "program": "VASP 6.6.1, with our DFT code for the band gap and the permittivities, and pydefect 0.10.1 for the correction", "known_error": "This sort of defect wasn't checked systematically, but donors' levels deeper than 0.1 eV were 0.3 eV from measured ones on average, and anion vacancies' 0.5 eV; any level at which the 4f shell of Pm gains or loses an electron is missing, and so is any charge that needs one; it binds localised holes less deeply than our study in r²SCAN, by up to 2 eV in the widest gaps."}, "notes": ["Charges from +2 to −2 were calculated, in a supercell of 72 atoms whose images lie 9.6 Å apart. There, at one mean-value k-point, away from Γ, VASP relaxed 18 defect structures with PBEsol, and then, with r²SCAN, the best at each charge that the defect held. A relaxation stops, often at its first step in the second functional, once it is predicted to gain under 4 meV more in the first or 8 meV in the second, and that gain is counted. One that runs out of steps may have up to 50 meV left. The size correction (after Kumagai and Oba) uses a static permittivity of 9.8 to 13.0 by axis.", "An electron that might trap itself beside it wasn't sought.", "The remaining notes are on the crystal's structure and ground state.", "The gap of an oxide of Zn, Cd, In or tetravalent Sn in r²SCAN is often half the real one."], "caution": "Some of these results are doubtful; see the notes after them.", "structure": {"cell": {"a": 5.754, "b": 4.802, "c": 5.691, "beta": 111.22}, "sites": [["In", "2a", 0, 0, 0], ["Sb", "2d", 0.5, 0, 0.5], ["O", "4e", 0.1712, 0.1714, 0.3686], ["O", "4e", 0.3631, 0.7141, 0.6737]], "relaxed_in": "r²SCAN", "starting_structure": "a calculated one from the Alexandria database"}, "values": {"stable_charges": null, "transition_levels": null}, "ground_state": {"method": "r²SCAN", "program": "our DFT code", "energy_above_hull_meV_per_atom": 0, "magnetic_order": "none"}, "notes_on_the_results": {"notes": ["VASP then ran HSE06 on two of the defect's structures and on the perfect cell, with the atoms held. Those are the states that were stable in r²SCAN or might become so, and the hybrid hasn't tested any other charge. The valence-band top is the perfect cell's highest level, moved by r²SCAN's step from its k-point to the true top, and the gap of 2.7 eV is HSE06's by our DFT code. These values leave out spin–orbit coupling, which hardly changes the ground state's gap.", "Its levels in HSE06 aren't settled, since the study in r²SCAN, with self-interaction taken out, traps a hole on it, and the hybrid binds it less than that study does, and by under 0.6 eV if at all, on a structure from that study.", "Counting from the valence-band top, the study from r²SCAN's energies, in the same gap, has (+1/0) at 0.56 eV. That study's energy at a charge of +1 isn't plain r²SCAN's, whose self-interaction tends to spread a carrier. The trapped hole's energy is taken from its orbital, as calculated in the same structure without that carrier.", "These further numbers aren't settled. By HSE06's own states, at +1 and 0, (+1/0) lies 0.27 eV above the valence-band top."]}, "run_times": {"this_property": ["Our DFT code, r²SCAN single point (12 atoms, 64 k-points): 11 s on 4 vCPUs (AMD EPYC).", "Our DFT code, HSE06 single point (12 atoms, 64 k-points): 28 s on 16 vCPUs (AMD EPYC).", "Our DFT code, r²SCAN single point with band energies (12 atoms, 126 k-points, bands at 4 k-points): 13 s on 4 vCPUs (AMD EPYC).", "Our DFT code, r²SCAN DFPT Γ-point phonons, permittivity and Born charges with their ground state (12 atoms, 96 k-points, further k-points of its own for the field's response): 83 s on 16 vCPUs (AMD EPYC).", "pydefect, finite-size charge corrections, 28 runs: 1 to 5 s each on 4 vCPUs (AMD EPYC), summing to 72 s.", "Its runs, timed or not, include those on the perfect crystal, and the semilocal search for the defect's structures."]}}